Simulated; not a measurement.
{"formula": "Ta3V3Sb2", "space_group": "R32", "property": "plasma frequency and Fermi velocity", "method": {"name": "r²SCAN", "program": "The DFT code and BoltzTraP2 26.3.1", "known_error": "In our tests on 28 metals, its plasma frequencies missed the measured ones by 13% in the median and were mostly too high, most of all in the magnets Fe and FeSn, at 1.7 and 2.6 times the measured."}, "notes": ["BoltzTraP2 interpolated the bands from 3290 irreducible k-points. The sums over the Fermi surface are at 300 K, without spin–orbit coupling. The plasma frequency is Drude's, unscreened. All electrons are taken to have one mean free path λ, which isn't calculated. Correlations that make electrons heavier are left out."], "values": {"plasma_frequency_eV": 1.86, "rms_fermi_velocity_1e5_m_per_s": 2.35, "resistivity_times_mean_free_path_1e-16_ohm_m2": 35.4, "lowest_plasma_frequency_eV": 1.83, "highest_plasma_frequency_eV": 1.93, "resistivity_times_mean_free_path_along_best_axis_1e-16_ohm_m2": 32.9, "resistivity_times_mean_free_path_along_worst_axis_1e-16_ohm_m2": 36.8}, "structure": {"cell": {"a": 7.242, "c": 8.785}, "sites": [["Ta", "9d", 0.2449, 0, 0], ["V", "9e", 0.7406, 0, 0.5], ["Sb", "6c", 0, 0, 0.2623]], "relaxed_in": "r²SCAN", "starting_structure": "a calculated one from the Open Quantum Materials Database"}, "ground_state": {"method": "r²SCAN", "program": "dft", "energy_above_hull_meV_per_atom": 25, "magnetic_order": "none"}, "notes_on_the_results": {"notes": ["The plasma frequency is 1.83 eV in the ab plane and 1.93 along c, with a root mean square of 1.86. On their own k-mesh, these sums have 0.40 states per eV and atom at the Fermi level.", "The resistivity times λ is 36.8 × 10⁻¹⁶ Ω m² in the ab plane and 32.9 along c, with a harmonic mean of 35.4."]}, "run_times": {"this_property": ["r²SCAN single point with band energies (8 atoms, 500 k-points, bands at 85 k-points): 23 s on 4 vCPUs (AMD EPYC).", "r²SCAN single point with band energies, 9 runs (8 atoms, 500 k-points): from 11 s (bands at 170 k-points) to 37 s (bands at 1,645 k-points) on 16 vCPUs (AMD EPYC), summing to 3.4 min.", "BoltzTraP2, band interpolation and Boltzmann transport, 4 runs (8 atoms, 9 bands): from 4 s (85 irreducible k-points) to 12 s (1,150 irreducible k-points) on 4 vCPUs (AMD EPYC), summing to 27 s.", "BoltzTraP2, band interpolation and Boltzmann transport (8 atoms, 9 bands, 3,290 irreducible k-points): 57 s on 32 vCPUs (AMD EPYC).", "Together these used 87 vCPU-minutes."]}}